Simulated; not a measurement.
{"formula": "BaCu2GeS4", "space_group": "P3_121", "property": "orbital make-up of the electronic states", "method": {"name": "r²SCAN, with Löwdin's projections of the states", "program": "our DFT code", "known_error": "In our tests on 61 crystals, our DFT code and VASP agreed within 0.05 eV on a centre and 1 point on a share nine times in ten, but another choice of orbitals often changes a share by 10 to 60% of itself, and typically moves a centre by 0.1 eV, or by 0.3 for an early metal's d and 0.7 for a metal's p."}, "notes": ["Our DFT code projects the states on free atoms' orbitals, made orthogonal by Löwdin's method, and our own script averages over energy, so counts and shares are approximate.", "A shell's centre is the mean energy of the middle 80% of its filled states, over all its element's atoms, and its marks are the means around their 10% and 90% points. Its count includes its share of the bonds, so a formally empty shell has one too.", "Energies are from the valence-band top, and states are counted down to −12 eV, or −17 for Ba 5p, Ge 4s, Ge 4p and S 3p. A shell may have gaps between its marks, so its centre is a mean and needn't be a level. Weight in a distant band can pull a mark far out, and the centre too.", "The shares of the highest filled and the lowest empty state are means over any states that are degenerate with them. Those within 0.3 eV can differ, since a flatter band nearby can outweigh that state.", "The rest of the states lies in shells that aren't named, such as most elements' outer s, or in no orbital, as between the atoms. At the lowest empty state it is so large that the named shells are a poor description. Most metals' empty p shells aren't projected on, so their neighbours' counts and shares take in part of that weight.", "The empty d shell of Ba is projected on for the shares, and not for the counts.", "The d shell of Ba is wide enough to take in part of the neighbours' states, so its weight in the filled states can be too high.", "These states are calculated without spin–orbit coupling, which would split Ba 5p.", "The remaining notes are on the crystal's structure and ground state.", "A measured crystal that otherwise matches it is reported with a distortion to a lower symmetry, which the calculated one lacks.", "r²SCAN puts Cu's and Ag's filled d levels too high, so such a compound's gap is typically 0.6 to 1.1 eV too narrow, and can close."], "structure": {"cell": {"a": 6.229, "c": 15.446}, "sites": [["Ba", "3a", 0.4318, 0, "1/3"], ["Cu", "6c", 0.0684, 0.4218, 0.4221], ["Ge", "3b", 0.2886, 0, "5/6"], ["S", "6c", 0.0461, 0.5306, 0.0528], ["S", "6c", 0.0944, 0.7632, 0.498]], "relaxed_in": "r²SCAN", "starting_structure": "a measured one from the Crystallography Open Database"}, "values": {"filled_shells": {"Ba 5p": {"electrons_per_atom": 6.0, "centre_eV": -12.68, "lower_mark_eV": -13.8, "upper_mark_eV": -11.9}, "Cu 3d": {"electrons_per_atom": 9.8, "centre_eV": -1.71, "lower_mark_eV": -3.6, "upper_mark_eV": -0.6}, "Ge 4s": {"electrons_per_atom": 1.2, "centre_eV": -10.72, "lower_mark_eV": -15.0, "upper_mark_eV": -6.0}, "Ge 4p": {"electrons_per_atom": 2.2, "centre_eV": null, "lower_mark_eV": null, "upper_mark_eV": -2.7}, "S 3p": {"electrons_per_atom": 4.9, "centre_eV": -3.57, "lower_mark_eV": -6.2, "upper_mark_eV": -0.9}}, "shares_within_0.3_eV_of_the_valence_band_top_percent": {"Cu 3d": 51, "S 3p": 44, "Ba 5d": 1, "Ge 4p": 1, "the rest": 4}, "shares_within_0.3_eV_of_the_conduction_band_bottom_percent": {"S 3p": 35, "Ge 4s": 27, "Ba 5d": 11, "Cu 3d": 6, "the rest": 20}, "shares_of_the_highest_filled_state_percent": {"Cu 3d": 48, "S 3p": 47, "Ba 5d": 1, "the rest": 3}, "shares_of_the_lowest_empty_state_percent": {"Ge 4s": 18, "S 3p": 17, "Ba 5d": 1, "the rest": 64}}, "ground_state": {"method": "r²SCAN", "program": "our DFT code", "energy_above_hull_meV_per_atom": 0, "magnetic_order": "none"}, "notes_on_the_results": {"notes": ["Part of Ge 4p lies far down, among the s bands, which pull its lower mark down to −13.8 eV, and can pull its centre too, which comes out at −7.15 eV, so neither is given as a value.", "The highest energy at which Ba 5p holds most of the states is −12.10 eV, and the next band begins 3.35 eV above that.", "The remaining notes are on the crystal's structure and ground state.", "The crystal's relaxation began in space group P3_1 with 24 atoms in the primitive cell, and ended within 0.03 Å of the higher symmetry of space group P3_121."]}, "run_times": {"this_property": ["Our DFT code, r²SCAN single point with density of states, 2 runs (24 atoms, 75 k-points, 484-point k-mesh for the density of states): 64 to 77 s each on 16 vCPUs (AMD EPYC).", "Of these, the runs added for the analysis of the shells (methods run: r²SCAN) used 17 vCPU-minutes.", "Of these, the runs added for the analysis of the band edges (methods run: r²SCAN) used 21 vCPU-minutes.", "A calculation may also rest on runs that weren't added for it."]}}